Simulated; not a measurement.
{"material": "amorphous SiO₂/largely crystalline HfO₂ with an oxide layer of 50% In and 50% Li", "family": "dipole layers between amorphous silica and largely crystalline hafnia", "design": {"dopant": "Li", "codopant": "In", "share": 50}, "added_cations_1e14_per_cm2": {"In": 3.63, "Li": 3.63}, "method": "Learned potentials made this structure. NEP89 quenched the two films, and PET-MAD relaxed them, and then, with every mass set to 25 u, melted the middle of the stack at 5000 K, held it at 3200 K for 4.5 ps, cooled it to 1400 K in 9 ps and then to 100 K, and relaxed it. r²SCAN at 500 eV (PAW, Γ point, dipole correction) then relaxed it for up to 12 steps, towards 0.12 eV/Å. Atoms tagged 0 stayed where the potentials put them, and those tagged 2 moved as one body. The undoped stacks' and crystalline oxides' values were calculated beforehand in the DFT code, with the same PAW files. A threshold shift is the vacuum step of a blank, which is the same stack with a layer of HfO₂, less this stack's.", "check_against_measurements": "This method missed its check: for six elements, differences between mean shifts were 0.32 V off, where 0.25 was allowed and predicting no change gives 0.44. That supports a large change's direction, and not its size. The other quantities are unchecked. No measured shift was compared for In. No measured shift was compared for Li.", "limits": "There is no silicon channel, gate metal or fixed charge, and the layer was put at the interface by hand. The potentials have no explicit long-range electrostatics. PET-MAD's energies favour large dipoles more than r²SCAN's do, so it probably exaggerates differences between layers. The slab's free faces can set its gap. The melt's height is fixed by an assumed volume for each oxide, which the added thickness mostly repeats.", "note": "This is one small glass. Its step scatters from glass to glass by 0.6 to 1.2 V, depending on the layer, so only the mean of many is a prediction. A state's shares are as the DFT code divides it among the atoms, and another division would give other shares.", "zero_of_the_shifts": "The blank only adds HfO₂ to HfO₂, which should shift nothing, yet its vacuum step lies 0.26 ± 0.05 V from that of the stack with no layer, for an unknown cause. So the zero of these shifts is unsure by about that much, and those from the blank were mostly more negative than the measured ones.", "threshold_shift_of_all_cells_V": {"mean": -0.662, "standard_error": 0.074, "cells": 127, "mean_from_the_stack_with_no_layer": -0.394}, "r2SCAN": {"vacuum_step_hafnia_less_silica_eV": -0.244, "slab_gap_eV": 3.017, "highest_filled_state_shares": {"Si": 0.0, "O": 0.94, "Hf": 0.06, "In": 0.0, "Li": 0.0}, "lowest_empty_state_shares": {"Si": 0.0, "O": 0.57, "Hf": 0.18, "In": 0.25, "Li": 0.0}, "threshold_shift_V": -0.916, "largest_force_left_eV_per_angstrom": 0.08, "dopants": {"In": {"effective_coordination_number": 4.5, "oxygen_bond_angstrom": 2.098, "share_of_its_oxygens_on_Si": 0.17, "share_of_its_oxygens_on_Hf": 0.94}, "Li": {"effective_coordination_number": 3.09, "oxygen_bond_angstrom": 2.006, "share_of_its_oxygens_on_Si": 0.6, "share_of_its_oxygens_on_Hf": 0.5}}, "Si_O_Si_bridges": 42, "oxygens_on_one_Si": 12, "O_O_bonds": 0}, "structure_from_the_learned_potentials": {"cell_angstrom": [10.5, 10.5, 29.0], "elements": "Si Si O O Si O Si O Si Si O O O O O O Si O O Si O O Si O O O O O Si O O O O Si O O Si Si O O Si O Si Si O O Si Si O O O O O O Si O O O O O O O Si O O Si O Si Si O O Si O O O O O O Hf O Hf O O O Hf O O O O O O O Hf O O Hf O O O Hf O Hf Hf Hf Hf O Hf O Hf Hf O Hf O O O O O Hf O O Hf Hf O O Hf Hf O O O O O O O O O Hf Hf O O O Hf O Hf Hf In O O Li O In Li O Li O O O In In O Li", "tags": "0101000011100001110111100100111111100110000111000101011000111001111011102221111221112111112212221111212212212112212121122121211112111222112111121111111111111111", "positions_angstrom": [[4.026, 0.804, 6.344], [7.797, 3.458, 12.235], [7.85, 9.579, 5.498], [8.671, 7.48, 11.47], [6.425, 9.243, 6.255], [7.815, 1.216, 8.711], [9.622, 6.257, 6.173], [5.628, 2.714, 8.991], [3.51, 8.014, 12.419], [2.218, 2.324, 12.493], [10.374, 5.755, 12.33], [0.784, 2.546, 5.653], [5.471, 4.987, 5.704], [0.204, 5.222, 5.472], [9.85, 6.064, 7.791], [3.225, 6.894, 11.255], [6.831, 1.973, 9.818], [1.77, 10.106, 9.816], [6.724, 6.075, 7.765], [5.794, 6.216, 9.065], [10.378, 4.505, 9.984], [3.628, 4.5, 10.181], [0.079, 4.248, 11.568], [9.876, 7.841, 5.826], [8.093, 5.905, 5.663], [5.021, 8.361, 12.711], [2.8, 4.302, 5.592], [1.184, 4.244, 7.665], [8.779, 6.363, 12.608], [6.005, 1.1, 10.986], [1.7, 6.206, 9.232], [2.774, 2.196, 9.148], [1.848, 6.438, 19.149], [4.017, 3.302, 9.101], [6.227, 5.864, 10.477], [3.598, 0.368, 7.877], [8.024, 10.09, 8.621], [3.188, 6.072, 9.882], [8.459, 7.007, 14.042], [4.524, 2.376, 6.188], [1.084, 0.961, 5.956], [5.212, 10.276, 5.871], [9.383, 9.387, 6.067], [8.853, 9.107, 11.549], [9.544, 3.271, 12.27], [3.716, 2.181, 11.887], [1.238, 4.073, 6.053], [2.177, 0.593, 8.666], [4.113, 4.438, 7.844], [5.548, 1.162, 13.6], [6.049, 7.687, 5.857], [2.633, 7.37, 13.664], [2.629, 0.649, 5.475], [8.239, 9.562, 10.106], [4.926, 9.897, 16.58], [6.734, 9.429, 7.857], [9.28, 9.691, 7.672], [1.032, 0.646, 7.544], [7.797, 2.943, 10.648], [1.567, 3.795, 12.046], [2.622, 9.38, 12.134], [10.432, 10.447, 5.374], [4.257, 4.004, 6.287], [7.811, 2.725, 13.752], [7.809, 5.106, 12.4], [1.391, 10.112, 11.409], [4.301, 6.786, 8.867], [0.467, 5.274, 8.685], [5.283, 1.966, 12.218], [8.136, 9.754, 12.798], [1.29, 1.165, 11.841], [6.55, 6.152, 6.17], [5.536, 9.711, 22.814], [8.002, 8.292, 21.471], [2.986, 9.835, 22.927], [7.341, 6.642, 16.957], [3.836, 2.888, 19.52], [0.189, 1.065, 20.887], [2.15, 8.566, 15.29], [0.009, 9.863, 22.97], [9.838, 1.288, 22.617], [8.098, 3.129, 18.906], [0.326, 8.162, 20.974], [7.285, 6.365, 19.423], [9.605, 4.626, 22.484], [1.48, 8.92, 17.193], [2.657, 4.759, 14.92], [5.529, 8.271, 20.662], [8.93, 8.835, 16.27], [0.29, 4.806, 20.825], [3.098, 6.492, 22.855], [8.026, 4.44, 21.3], [7.869, 10.232, 17.102], [0.602, 2.951, 22.764], [8.471, 6.318, 22.945], [6.758, 9.896, 21.244], [4.356, 9.648, 18.127], [9.556, 5.43, 17.556], [5.346, 5.004, 20.765], [4.303, 5.5, 15.885], [5.566, 1.236, 21.008], [6.294, 2.188, 15.195], [4.241, 8.174, 22.365], [1.931, 2.947, 21.238], [2.78, 8.131, 18.501], [2.754, 8.202, 20.951], [1.642, 9.898, 21.321], [2.639, 1.27, 17.12], [4.293, 0.988, 22.618], [9.252, 3.064, 15.214], [1.055, 2.882, 19.241], [9.663, 7.967, 22.522], [0.411, 6.378, 22.826], [5.485, 4.746, 17.658], [2.831, 4.74, 21.01], [0.826, 10.167, 15.072], [5.819, 1.678, 23.626], [7.554, 4.797, 17.972], [3.301, 7.25, 16.488], [8.688, 2.898, 23.326], [6.967, 6.266, 21.427], [9.126, 6.829, 15.937], [8.077, 0.808, 21.896], [5.373, 5.922, 14.427], [4.36, 4.875, 22.519], [0.838, 0.346, 16.891], [4.454, 6.921, 18.745], [0.547, 7.248, 15.336], [0.413, 2.403, 16.222], [3.517, 2.952, 22.688], [2.7, 4.404, 17.481], [3.838, 9.751, 15.441], [7.611, 3.649, 16.185], [5.59, 6.704, 22.802], [2.771, 1.084, 21.096], [1.724, 6.402, 21.257], [2.574, 2.917, 15.888], [8.204, 1.103, 15.657], [6.049, 4.231, 23.306], [4.606, 3.195, 15.635], [4.073, 4.771, 19.067], [9.918, 4.862, 14.9], [6.234, 7.824, 18.515], [6.878, 2.745, 22.386], [9.683, 2.023, 19.276], [6.181, 8.845, 16.586], [10.478, 9.38, 11.593], [9.225, 9.956, 14.387], [2.044, 9.987, 19.317], [0.771, 4.79, 18.439], [6.088, 7.574, 14.11], [6.011, 3.411, 12.293], [6.22, 9.9, 12.597], [9.619, 0.415, 18.003], [5.812, 0.789, 16.638], [2.215, 2.206, 14.075], [3.573, 0.977, 19.011], [1.18, 5.768, 14.04], [7.154, 9.64, 19.015], [5.774, 5.399, 12.37]]}, "structure_after_r2SCAN": {"cell_angstrom": [10.5, 10.5, 29.0], "elements": "Si Si O O Si O Si O Si Si O O O O O O Si O O Si O O Si O O O O O Si O O O O Si O O Si Si O O Si O Si Si O O Si Si O O O O O O Si O O O O O O O Si O O Si O Si Si O O Si O O O O O O Hf O Hf O O O Hf O O O O O O O Hf O O Hf O O O Hf O Hf Hf Hf Hf O Hf O Hf Hf O Hf O O O O O Hf O O Hf Hf O O Hf Hf O O O O O O O O O Hf Hf O O O Hf O Hf Hf In O O Li O In Li O Li O O O In In O Li", "tags": "0101000011100001110111100100111111100110000111000101011000111001111011102221111221112111112212221111212212212112212121122121211112111222112111121111111111111111", "positions_angstrom": [[4.026, 0.804, 6.344], [7.847, 3.396, 12.233], [7.85, 9.579, 5.498], [8.732, 7.418, 11.446], [6.425, 9.243, 6.255], [7.815, 1.216, 8.711], [9.622, 6.257, 6.173], [5.628, 2.714, 8.991], [3.541, 7.953, 12.4], [2.266, 2.262, 12.48], [10.432, 5.691, 12.32], [0.784, 2.546, 5.653], [5.471, 4.987, 5.704], [0.204, 5.222, 5.472], [9.85, 6.064, 7.791], [3.24, 6.884, 11.209], [6.833, 1.971, 9.812], [1.81, 10.078, 9.805], [6.724, 6.075, 7.765], [5.81, 6.212, 9.074], [10.404, 4.48, 9.976], [3.624, 4.493, 10.17], [0.124, 4.198, 11.553], [9.876, 7.841, 5.826], [8.093, 5.905, 5.663], [5.056, 8.284, 12.692], [2.8, 4.302, 5.592], [1.184, 4.244, 7.665], [8.846, 6.298, 12.585], [6.032, 1.073, 10.963], [1.704, 6.208, 9.212], [2.769, 2.195, 9.143], [1.941, 6.241, 19.128], [4.018, 3.297, 9.098], [6.252, 5.858, 10.48], [3.598, 0.368, 7.877], [8.024, 10.09, 8.621], [3.194, 6.06, 9.851], [8.561, 6.927, 14.028], [4.524, 2.376, 6.188], [1.084, 0.961, 5.956], [5.212, 10.276, 5.871], [9.383, 9.387, 6.067], [8.88, 9.049, 11.525], [9.596, 3.199, 12.227], [3.766, 2.137, 11.875], [1.238, 4.073, 6.053], [2.177, 0.593, 8.666], [4.113, 4.438, 7.844], [5.601, 1.074, 13.578], [6.049, 7.687, 5.857], [2.689, 7.251, 13.627], [2.629, 0.649, 5.475], [8.245, 9.528, 10.095], [5.036, 9.71, 16.549], [6.734, 9.429, 7.857], [9.28, 9.691, 7.672], [1.032, 0.646, 7.544], [7.816, 2.928, 10.633], [1.61, 3.735, 12.044], [2.637, 9.317, 12.141], [10.432, 10.447, 5.374], [4.257, 4.004, 6.287], [7.886, 2.608, 13.719], [7.867, 5.045, 12.383], [1.424, 10.059, 11.396], [4.32, 6.774, 8.848], [0.467, 5.274, 8.685], [5.329, 1.91, 12.221], [8.161, 9.669, 12.787], [1.331, 1.114, 11.823], [6.55, 6.152, 6.17], [5.678, 9.481, 22.799], [8.143, 8.062, 21.456], [3.128, 9.605, 22.912], [7.451, 6.468, 16.942], [3.974, 2.658, 19.506], [0.327, 0.844, 20.875], [2.228, 8.437, 15.27], [0.151, 9.632, 22.955], [9.98, 1.058, 22.602], [8.248, 2.94, 18.861], [0.462, 7.924, 20.964], [7.41, 6.161, 19.405], [9.746, 4.395, 22.469], [1.597, 8.808, 17.162], [2.755, 4.635, 14.938], [5.66, 8.043, 20.636], [9.035, 8.684, 16.242], [0.426, 4.573, 20.802], [3.239, 6.262, 22.84], [8.168, 4.21, 21.285], [7.965, 10.06, 17.082], [0.743, 2.721, 22.748], [8.612, 6.088, 22.93], [6.899, 9.666, 21.229], [4.464, 9.444, 18.088], [9.676, 5.245, 17.522], [5.489, 4.769, 20.749], [4.413, 5.356, 15.898], [5.707, 1.006, 20.993], [6.392, 2.048, 15.199], [4.383, 7.944, 22.35], [2.072, 2.717, 21.223], [2.878, 7.912, 18.452], [2.895, 7.971, 20.936], [1.784, 9.668, 21.306], [2.732, 1.088, 17.067], [4.434, 0.758, 22.603], [9.344, 2.91, 15.18], [1.192, 2.651, 19.219], [9.805, 7.737, 22.507], [0.552, 6.148, 22.811], [5.626, 4.539, 17.654], [2.973, 4.509, 20.995], [0.912, 10.027, 15.02], [5.96, 1.448, 23.611], [7.687, 4.612, 17.957], [3.366, 7.092, 16.481], [8.83, 2.668, 23.311], [7.109, 6.036, 21.412], [9.226, 6.677, 15.916], [8.218, 0.578, 21.881], [5.455, 5.81, 14.433], [4.502, 4.645, 22.504], [0.907, 0.206, 16.837], [4.573, 6.704, 18.691], [0.648, 7.094, 15.343], [0.508, 2.28, 16.214], [3.659, 2.722, 22.673], [2.827, 4.209, 17.486], [3.962, 9.561, 15.395], [7.71, 3.5, 16.151], [5.731, 6.474, 22.786], [2.913, 0.853, 21.081], [1.866, 6.172, 21.242], [2.677, 2.771, 15.889], [8.299, 0.959, 15.638], [6.191, 4.001, 23.29], [4.705, 3.058, 15.63], [4.224, 4.538, 19.057], [9.997, 4.716, 14.857], [6.352, 7.621, 18.493], [7.02, 2.515, 22.371], [9.805, 1.81, 19.296], [6.292, 8.661, 16.544], [10.5, 9.345, 11.556], [9.286, 9.77, 14.373], [2.175, 9.762, 19.314], [0.88, 4.574, 18.442], [6.102, 7.498, 14.131], [6.06, 3.352, 12.313], [6.245, 9.815, 12.619], [9.711, 0.246, 17.974], [5.903, 0.615, 16.61], [2.263, 2.125, 14.057], [3.662, 0.763, 18.96], [1.273, 5.622, 14.033], [7.279, 9.436, 18.994], [5.826, 5.332, 12.391]]}, "run_times": ["melt and quench of 2 cells with the learned potential PET-MAD, 64 runs (160 atoms): 4,083 to 8,524 s each on 4 vCPUs (AMD EPYC).", "r²SCAN relaxation, 127 runs (160 atoms): 105 to 904 s each on 16 vCPUs (AMD EPYC, Intel Xeon).", "HSE06 single point, 4 runs (160 atoms): 442 to 1,433 s each on 16 vCPUs (AMD EPYC, Intel Xeon)."]}